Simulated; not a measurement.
{"formula": "HfGe2O6", "space_group": "C2/c", "property": "point defect", "of": {"defect": "Cl on O's site", "site": ["O", "8f", 0.134, 0.4913, 0.953]}, "method": {"name": "HSE06 supercell at one k-point, with the atoms held where r²SCAN left them after a search in PBEsol, and corrected for its size", "program": "VASP 6.6.1, with our DFT code for the band gap and the permittivities, and pydefect 0.10.1 for the correction", "known_error": "Twenty donors' levels were 0.13 eV from measured ones on average, but the eight deeper than 0.1 eV were 0.3 off and the worst 1.2."}, "notes": ["VASP then ran HSE06 on three of the defect's structures and on the perfect cell, with the atoms held. Those are the states that were stable in r²SCAN or might become so, and the hybrid hasn't tested any other charge. The valence-band top is the perfect cell's highest level, moved by r²SCAN's step from its k-point to the true top, and the gap of 6.0 eV is HSE06's by our DFT code. These values leave out spin–orbit coupling, which hardly changes the ground state's gap.", "Only the nearest neighbours are listed, so longer bonds may be left out.", "The remaining notes are on the crystal's structure and ground state.", "The gap in r²SCAN is typically 20 to 30% too narrow, by our tests."], "caution": "Some of these results are doubtful; see the notes after them.", "values": {"host_band_gap_eV": 5.96, "stable_charges": [1, -1], "transition_levels": [{"charges": "+1/-1", "above_valence_band_eV": 4.15, "below_conduction_band_eV": 1.81}]}, "structure": {"cell": {"a": 10.187, "b": 9.296, "c": 5.649, "beta": 109.46}, "sites": [["Hf", "4e", 0, 0.107, 0.25], ["Ge", "8f", 0.2012, 0.417, 0.2505], ["O", "8f", 0.1147, 0.0627, 0.6298], ["O", "8f", 0.134, 0.4913, 0.953], ["O", "8f", 0.1456, 0.2405, 0.2303]], "relaxed_in": "r²SCAN", "starting_structure": "a calculated one from the Alexandria database"}, "ground_state": {"method": "r²SCAN", "program": "our DFT code", "energy_above_hull_meV_per_atom": 63, "magnetic_order": "none"}, "notes_on_the_results": {"notes": ["Charges from +1 to −1 were calculated, in a supercell of 72 atoms whose images lie 10.2 Å apart. There, at one mean-value k-point, away from Γ, VASP relaxed 14 defect structures with PBEsol, and then, with r²SCAN, the best at each charge that the defect held. A relaxation stops, often at its first step in the second functional, once it is predicted to gain under 4 meV more in the first or 8 meV in the second, and that gain is counted. One that runs out of steps may have up to 50 meV left. The size correction (after Kumagai and Oba) uses a static permittivity of 7.5 to 9.1 by axis. Of three sites it is on the one that is lowest at a charge of +1, by 0.14 and 0.42 eV in PBEsol. Its other charges were started only there, and on another site its levels may differ.", "As the Fermi level rises through the gap, the defect's charge goes from +1 to −1. (+1/−1) lies 4.15 eV above the valence-band top and 1.81 eV below the conduction-band bottom. It takes more than one electron at once (negative U), and there the charge 0 lies 0.26 eV higher.", "Counting from the valence-band top, the study from r²SCAN's energies, in the same gap, has (+1/−1) at 4.06 eV.", "At a charge of +1, it has 1 Ge at 2.10 Å, where O had 2 Ge at 1.74 Å (of which 1 Ge is now 3.01 Å away), and lies 0.6 Å off the site, and one Ge atom has moved 1.4 Å away from the defect's site. At a charge of −1, it has 1 Ge at 2.08 Å, where O had 2 Ge at 1.74 Å (of which 1 Ge is now 3.39 Å away), and lies 0.8 Å off the site, and one Ge atom has moved 1.5 Å away from the defect's site.", "HSE06 often makes so wide a gap too narrow, by a few tenths of an eV or, in the widest, by over 2 eV, so levels may lie further from one edge or both than is given, and one just inside the true gap may be missed."]}, "run_times": {"this_property": ["Our DFT code, r²SCAN single point (18 atoms, 36 k-points): 16 s on 4 vCPUs (Intel Xeon Platinum 8259CL).", "Our DFT code, HSE06 single point (18 atoms, 24 k-points): 44 s on 16 vCPUs (AMD EPYC).", "Our DFT code, r²SCAN single point with band energies (18 atoms, 75 k-points, bands at 4 k-points): 16 s on 4 vCPUs (AMD EPYC).", "Our DFT code, r²SCAN DFPT Γ-point phonons, permittivity and Born charges with their ground state (18 atoms, 36 k-points, further k-points of its own for the field's response): 46 s on 16 vCPUs (AMD EPYC).", "pydefect, finite-size charge corrections, 15 runs: 2 to 3 s each on 4 vCPUs (AMD EPYC), summing to 40 s.", "Its runs, timed or not, include those on the perfect crystal, and the semilocal search for the defect's structures."]}}